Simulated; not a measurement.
{"formula": "Hf2ON2", "space_group": "C2/m", "property": "relaxed structure and formation energy", "method": {"name": "r²SCAN", "program": "dft", "known_error": "On compounds other than oxides and halides in our tests, it missed measured formation enthalpies by 0.06 eV per atom and volumes by 1.6% on average. Its competing phases and elements may have used any of our builds. Put on one zero, their energies agreed within 0.13 meV per atom in nine of ten, but about one magnetic run in fifty ended in another state."}, "notes": ["A learned potential took the relaxation's first steps, and DFT finished it. No distortion of lower symmetry was looked for, except any that an order of spins or orbitals brings, so the crystal may be unstable against one.", "The values with spin–orbit coupling rest on a further run, with no atom moved. All the others leave it out.", "The hull is built from a list of measured and predicted phases of these elements, in the same method. Most of those were relaxed by a learned potential and then loosely by DFT, which in a few left the potential's cell as it was.", "In our tests the cohesive energies of 22 transition metals missed by 0.4 eV per atom on average, and a compound carries its elements' errors in proportion.", "A label such as Hf1 counts that element's sites, in the structure's order.", "The formation energy is relative to hcp Hf, O₂ molecules and N₂ molecules.", "The gap in r²SCAN is typically 20 to 30% too narrow, by our tests."], "structure": {"cell": {"a": 10.433, "b": 4.249, "c": 6.736, "beta": 115.42}, "sites": [["Hf", "4i", 0.0228, 0, 0.28], ["Hf", "4i", 0.3267, 0, 0.9079], ["O", "4i", 0.1384, 0, 0.6175], ["N", "4i", 0.1588, 0, 0.0505], ["N", "4i", 0.4712, 0, 0.7721]], "relaxed_in": "r²SCAN", "before_relaxation": {"source": "a calculated one from the Alexandria database", "space_group": "C2/m", "cell": {"a": 10.456, "b": 4.265, "c": 6.755, "beta": 115.34}, "sites": [["Hf", "4i", 0.0222, 0, 0.2793], ["Hf", "4i", 0.327, 0, 0.9085], ["O", "4i", 0.1387, 0, 0.6171], ["N", "4i", 0.1588, 0, 0.0508], ["N", "4i", 0.472, 0, 0.7726]]}}, "values": {"formation_energy_eV_per_atom": -2.392, "energy_above_hull_meV_per_atom": 78, "cohesive_energy_eV_per_atom": 7.42, "band_gap_eV": 2.15, "gap_is_direct": false, "least_direct_gap_eV": 2.46, "density_g_per_cm3": 9.88, "volume_Å3_per_atom": 13.49, "magnetic_order": "none", "formation_energy_with_spin_orbit_eV_per_atom": -2.389, "band_gap_with_spin_orbit_eV": 2.13, "least_direct_gap_with_spin_orbit_eV": 2.45, "dimensions_of_bonding": 3, "is_polar": false, "nearest_neighbours_Å": {"Hf–N": 2.07, "Hf–O": 2.07}, "neighbours": {"Hf1": "2 O at 2.07 Å and 4 N (2 at 2.16, 1 at 2.22 and 1 at 2.51 Å) [HfO₂N₄ octahedron, uneven bonds, angles 79 to 117°]", "Hf2": "5 N at 2.07 to 2.33 Å and 1 O at 2.09 Å [HfN₅O octahedron, uneven bonds, angles 79 to 99°]", "O": "3 Hf (2 at 2.07 and 1 at 2.09 Å)", "N1": "5 Hf at 2.14 to 2.51 Å", "N2": "4 Hf (1 at 2.07, 2 at 2.16 and 1 at 2.28 Å)"}, "shortest_distances_of_other_pairs_Å": {"Hf–Hf": 3.2}, "lowest_mixture_of_other_formulas": [{"formula": "Hf3O3N2", "space_group": "Cmc2_1", "share_of_atoms": 0.533, "formation_energy_eV_per_atom": -2.988, "structure_is_from": "our own calculations"}, {"formula": "Hf3N4", "space_group": "Pnma", "share_of_atoms": 0.467, "formation_energy_eV_per_atom": -1.873, "structure_is_from": "the Materials Project"}], "energy_above_that_mixture_meV_per_atom": 76}, "notes_on_the_results": {"notes": ["Through its 2 O and 4 N, Hf1 shares edges with 7 Hf, and corners with 4 Hf (Hf–O/N–Hf 154 to 168°). Through its 1 O and 5 N, Hf2 shares edges with 8 Hf, and corners with 4 Hf (Hf–O/N–Hf 154 to 168°).", "The crystal lies 78 meV per atom above another structure of this formula, one from the Materials Project in space group P1. That structure has a formation energy of −2.470 eV per atom and 12.7 Å³ per atom, and is listed with 40 atoms in its primitive cell. On its own mesh of k-points, that structure's gap is 2.4 eV in r²SCAN.", "No moments survive from a start with parallel spins.", "The band gap is indirect, from the zone-boundary point k = (0, 0, 0.5) to a point near k = (1, 0.17, 0). The least direct gap lies at a point near k = (0.88, 0.18, 0.02). Here k is in the reciprocal axes of the conventional cell."]}, "run_times": {"relaxation_and_ground_state": ["The learned potential PET-MAD, first guess at the structure, which DFT may not use (10 atoms): 15 s on 4 vCPUs (AMD EPYC).", "r²SCAN single point, 3 runs (10 atoms): from 8 s (50 k-points) to 20 s (288 k-points) on 4 vCPUs (AMD EPYC), summing to 41 s.", "r²SCAN relaxation (10 atoms, 72 k-points, 7 steps): 16 s on 4 vCPUs (AMD EPYC).", "r²SCAN single point with band energies, 3 runs (10 atoms, 72 k-points): from 13 s (bands at 45 k-points) to 21 s (bands at 140 k-points) on 4 vCPUs (AMD EPYC), summing to 50 s.", "r²SCAN+SOC single point with band energies (10 atoms, 50 k-points, bands at 14 k-points): 9 s on 16 vCPUs (AMD EPYC).", "Together these used 11 vCPU-minutes."]}}